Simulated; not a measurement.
{"formula": "Ag2MgSnSe4", "space_group": "I-42m", "property": "dielectric response", "method": {"name": "r²SCAN perturbation theory for the field, and r²SCAN+rVV10 finite displacements for the vibrations, at 0 K", "program": "dft"}, "notes": ["In our tests on crystals that have gaps under 1.5 eV and no Pb or Bi, the electronic permittivity was up to 40% off.", "The indices and the reflectance, at normal incidence, hold well below the gap and above the vibrations, and the polarisability is by Clausius and Mossotti's relation. A single permittivity is a mean over directions, and the single index and the reflectance follow from the mean electronic permittivity. The principal indices are listed lowest first, and the birefringence is their spread.", "Tensors have x along a and y in the plane of a and b, and a Born tensor is that of the atom at its site's listed position, with a row for each direction of the field.", "The listed frequencies are harmonic, at Γ and transverse, with each degenerate set given once. Stability away from Γ wasn't calculated.", "The static permittivity is for a cell that keeps its shape, so it leaves out any part from a piezoelectric strain.", "The values leave out spin–orbit coupling.", "The remaining notes are on the crystal's structure and ground state.", "r²SCAN+rVV10 puts Cu's and Ag's filled d levels too high, so such a compound's gap is typically 0.6 to 1.1 eV too narrow, and can close."], "caution": "Some of these results are doubtful; see the notes after them.", "structure": {"cell": {"a": 5.906, "c": 12.373}, "sites": [["Ag", "4d", 0, 0.5, 0.25], ["Mg", "2a", 0, 0, 0], ["Sn", "2b", 0, 0, 0.5], ["Se", "8i", 0.2475, 0.2475, 0.3788]], "relaxed_in": "r²SCAN+rVV10", "starting_structure": "a calculated one, made by putting other elements into a structure from the Materials Project or the Crystallography Open Database and relaxing it with the learned potential PET-OMat"}, "values": {"static_permittivity": 9.93, "electronic_permittivity": 7.6, "ionic_permittivity": 2.33, "refractive_index": 2.76, "principal_refractive_indices": [2.724, 2.724, 2.821], "birefringence": 0.097, "reflectance_below_the_gap": 0.219, "electronic_polarisability_Å3_per_formula_unit": 35.4, "static_permittivity_tensor": [[10.1, 0, 0], [0, 10.1, 0], [0, 0, 9.65]], "electronic_permittivity_tensor": [[7.42, 0, 0], [0, 7.42, 0], [0, 0, 7.96]], "born_charges_e": [{"site": "Ag", "mean": 1.21, "tensor": [[1.2, -0.09, 0], [0.09, 1.2, 0], [0, 0, 1.24]]}, {"site": "Mg", "mean": 1.99, "tensor": [[2.32, 0, 0], [0, 2.32, 0], [0, 0, 1.32]]}, {"site": "Sn", "mean": 2.9, "tensor": [[2.83, 0, 0], [0, 2.83, 0], [0, 0, 3.04]]}, {"site": "Se", "mean": -1.83, "tensor": [[-1.89, -0.58, 0.04], [-0.58, -1.89, 0.04], [0.33, 0.33, -1.71]]}], "infrared_active_frequencies_cm-1": [30, 54, 78, 123, 139, 147, 222, 228, 261, 287], "permittivity_that_each_adds": [0.07, 0.0, 0.0, 0.22, 0.03, 0.61, 0.44, 0.2, 0.62, 0.15], "other_optical_frequencies_cm-1": [33, 148, 164, 183, 189], "highest_polar_longitudinal_frequency_cm-1": 296}, "ground_state": {"method": "r²SCAN+rVV10", "program": "dft", "energy_above_hull_meV_per_atom": 32, "magnetic_order": "none"}, "notes_on_the_results": {"notes": ["The least direct gap is only 0.44 eV in r²SCAN, whose gaps are usually too narrow, so the electronic permittivity and the figures that follow from it may be too large. In our tests r²SCAN's ε∞ was 7% above measurement in GaAs, but 29% in Cu₂O, whose band edge has d states.", "Of the 2.33 that the ions add to the mean permittivity, 0.62 comes from the vibration at 261 cm⁻¹ (kinetic energy 83% Mg and 17% Se), 0.61 from that at 147 cm⁻¹ (69% Se and 29% Ag) and 0.44 from that at 222 cm⁻¹ (57% Se and 42% Sn). The lowest vibration that adds 0.1 or more is at 123 cm⁻¹ (66% Ag and 26% Se), and adds 0.22. The polar vibrations' mean frequency, weighted by what each adds and taken over inverse squares, is 183 cm⁻¹. That leaves out those under 123 cm⁻¹, which together add only 0.07.", "The lowest optical vibration's kinetic energy is 39% Ag, 38% Se and 16% Sn, and the highest one's 77% Mg and 19% Se.", "The remaining notes are on the crystal's structure and ground state.", "Another structure of this formula, one from Alexandria in space group I-4, lies 13 meV per atom below the crystal."], "on_the_method": {"known_error": "In our tests against measurements, in r²SCAN, electronic permittivities over 5, in transition metals' compounds, were typically 16% too high (12 crystals), and static ones under 20 in those compounds were 13% off (10, mostly measured at room temperature)."}}, "run_times": {"this_property": ["r²SCAN+rVV10 finite-difference Γ-point phonons with their ground state (8 atoms, 200 k-points): 81 s on 16 vCPUs (AMD EPYC).", "r²SCAN DFPT permittivity and Born charges with their ground state (8 atoms, 200 k-points, further k-points of its own for the field's response): 39 s on 16 vCPUs (AMD EPYC).", "Together these used 32 vCPU-minutes."]}}